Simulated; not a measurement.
{"material": "AgMo6S8", "space_group": "R-3 (148)", "method": "Plane-wave PAW DFT in our DFT code, on a perfect, fully ordered crystal, which may really be disordered, or stable only at another pressure or temperature. The main method, r²SCAN, relaxed it at 0 K within its space group, and searched its primitive cell for a lower electronic or magnetic state. Its Fermi surface is in r²SCAN, PBEsol, LAK (the meta-GGA of Lebeda, Aschebrock and Kümmel), HSE06 and r²SCAN with spin–orbit coupling, all from that structure and any moments, with no further search. Spin–orbit coupling is left out unless it's named. The interpolated bands were cut into sheets at a row of energies, for a thermal mean at 295 K, and Chambers's formula was summed over the electrons' semiclassical orbits on them, without magnetic breakdown. Except in any section on phonons, the scattering isn't calculated. Every state is assumed to have either the same mean free path λ or the same relaxation time, whose size then cancels from the weak-field Hall coefficient. The Hall tensors for assumed scattering in r²SCAN, PBEsol, LAK, HSE06 and r²SCAN with spin–orbit coupling, at 295 K, and any bands' parts of them, come instead from further runs, in which our own code summed the weak-field limit of Chambers's formula over the sheets' triangles, with no orbits. Those sheets were cut at the usual accuracy. In r²SCAN, PBEsol, LAK and r²SCAN with spin–orbit coupling that sum took a denser row of energies, since its terms change sharply with energy.", "definitions": "The Hall tensor R is that of E = (R B) × J, and is negative for electrons. Its mean is a third of its trace. The Hall density is 1/|eR|, from that mean, and counts the carriers only for a single round pocket. ρλ is the resistivity times an equal path, and its mean is that of the mean conductivity. The Hall mobility is the size of the mean R over the mean resistivity, so in an anisotropic metal it mixes directions. It's left out where the anisotropy is extreme, or puts it above the mobility for every choice of axes. The ballistic conductance is per area of the named plane. x lies along a, y in the plane of a and b, and z at right angles to both.", "tests": "Our tests, as shares of a Hall tensor's largest component (or of 0.5e-10 m³/C, if that is more), for assumed scattering: in the main method, finer meshes and sheets moved about 4,000 metals' tensors at 0 K by a median 0.3%, about one in 100 by over 10%, and the worst by 56%. Our own sum over the triangles stands in for the orbits where the usual sheets failed, where ρλ differs over tenfold between directions, or where the tensors at 0 and 295 K lie very far apart. In PBEsol, VASP with BoltzTraP2 repeated 131 cells of up to 8 atoms within a median 2.5% for equal paths and 5% for equal times, though a tenth were over about 20% off, and the worst 73%. The finer settings moved the mean transverse magnetoresistance at 100 T nm by a median 0.3% of itself and up to 20%, where it's over 0.001%. HSE06's k-mesh is twice as coarse as the others', and neither it nor the phonons' meshes were tested.", "lab_check": "Our Hall coefficients missed their lab check, which was fixed beforehand for equal paths. In 15 nonmagnetic compounds at room temperature, two of them silicides and none an aluminide, the main method's differed from the measured ones by a median 59%, with one sign wrong, and 5 of 14 elements' signs were wrong too. For equal times the compounds' differed by 57%, with no sign wrong. With the phonons' own scattering they differed by 39%, with no sign wrong, in the 14 that gave a value. Most of the measurements are of films or were read off figures, and three doubtful ones were left out. Other studies of three of our worst misses, which we looked for only afterwards, differ from those used by up to tenfold and lie nearer to ours, so these figures may overstate our errors up to twofold.", "series": ["Crystals in R-3 with 6 Mo, 2+6 S and 1 X in the primitive cell: Hall coefficients"], "doubts": ["Some of these results are doubtful; see the notes after them."], "with_the_phonons'_scattering": "Its phonons weren't calculated, so its stability is unchecked too.", "Hall_coefficient_at_295_K_for_assumed_scattering_1e-10_m3_C": {"r²SCAN": {"equal_mean_free_paths": {"field along a": -0.044, "field along c": -0.768, "mean": -0.285}, "equal_relaxation_times": {"field along a": -1.99, "field along c": -1.23, "mean": -1.74}}, "PBEsol": {"equal_mean_free_paths": {"field along a": 0.267, "field along c": -0.586, "mean": -0.018}, "equal_relaxation_times": {"field along a": -1.7, "field along c": -1.31, "mean": -1.57}}, "LAK": {"equal_mean_free_paths": {"field along a": -0.369, "field along c": -0.496, "mean": -0.411}, "equal_relaxation_times": {"field along a": -2.31, "field along c": -0.986, "mean": -1.87}}, "HSE06": {"equal_mean_free_paths": {"field along a": -4.07, "field along c": -3.1, "mean": -3.74}, "equal_relaxation_times": {"field along a": -3.57, "field along c": -1.36, "mean": -2.83}}, "r²SCAN with spin–orbit coupling": {"equal_mean_free_paths": {"field along a": -0.746, "field along c": -0.866, "mean": -0.786}, "equal_relaxation_times": {"field along a": -2.41, "field along c": -1.26, "mean": -2.03}}}, "its_mean_for_equal_paths": {"sign": "It's within 0.05e-10 m³/C of zero in at least one method, so its sign is unsure.", "range_across_methods_1e-10_m3_C": 3.72, "as_percent_of_their_mean_size": 360.0}, "from_that_mean": {"r²SCAN": {"sign": "as of electrons", "Hall_density_1e22_per_cm3": 21.9, "Hall_density_per_atom": 4.01, "Hall_mobility_for_each_nm_of_path_cm2_V_s": 0.0841}, "LAK": {"sign": "as of electrons", "Hall_density_1e22_per_cm3": 15.2, "Hall_density_per_atom": 2.78, "Hall_mobility_for_each_nm_of_path_cm2_V_s": 0.122}, "HSE06": {"sign": "as of electrons", "Hall_density_1e22_per_cm3": 1.67, "Hall_density_per_atom": 0.306, "Hall_mobility_for_each_nm_of_path_cm2_V_s": 1.02}, "r²SCAN with spin–orbit coupling": {"sign": "as of electrons", "Hall_density_1e22_per_cm3": 7.94, "Hall_density_per_atom": 1.46, "Hall_mobility_for_each_nm_of_path_cm2_V_s": 0.217}}, "by_band_in_r²SCAN_for_equal_paths": {"about": "The bands near the Fermi level, upwards in energy, but for those with next to no part. Two that a screw axis sticks together on a face of the zone count as one.", "bands": [{"percent_of_the_conductivity": 0.7, "part_of_the_mean_Hall_coefficient_1e-10_m3_C": 0.417}, {"percent_of_the_conductivity": 12.2, "part_of_the_mean_Hall_coefficient_1e-10_m3_C": 7.11}, {"percent_of_the_conductivity": 64.7, "part_of_the_mean_Hall_coefficient_1e-10_m3_C": -3.52}, {"percent_of_the_conductivity": 22.5, "part_of_the_mean_Hall_coefficient_1e-10_m3_C": -4.3}]}, "magnetoresistance": {"about": "The rise of the resistivity in a field, in % and to no finer than 0.001, for equal paths. It depends only on the field times the path. A mean is over fields and currents along x, y and z. These values have no lab check.", "transverse_mean": {"r²SCAN": {"100 T nm": 2.4, "1000 T nm": 48.0}, "PBEsol": {"100 T nm": 2.4, "1000 T nm": 48.0}, "LAK": {"100 T nm": 2.4, "1000 T nm": 47.0}, "HSE06": {"100 T nm": 1.9, "1000 T nm": 41.0}, "r²SCAN with spin–orbit coupling": {"100 T nm": 1.8, "1000 T nm": 43.0}}, "longitudinal_mean": {"r²SCAN": {"100 T nm": 1.5, "1000 T nm": 27.0}, "PBEsol": {"100 T nm": 1.5, "1000 T nm": 26.0}, "LAK": {"100 T nm": 1.5, "1000 T nm": 27.0}, "HSE06": {"100 T nm": 1.4, "1000 T nm": 28.0}, "r²SCAN with spin–orbit coupling": {"100 T nm": 1.1, "1000 T nm": 24.0}}, "in_r²SCAN_at_100_T_nm": {"field along x": {"current along x": 1.7, "current along y": 2.7, "current along z": 1.8}, "field along y": {"current along x": 2.7, "current along y": 1.7, "current along z": 1.8}, "field along z": {"current along x": 2.7, "current along y": 2.7, "current along z": 1.3}}}, "Fermi_surface": {"r²SCAN": {"rho_lambda_1e-16_ohm_m2": {"along a": 37.7, "along c": 28.3, "mean": 34.0}, "mean_speed_1e5_m_s": 2.16, "ballistic_conductance_1e15_S_m2": {"(0001)": 0.249, "(10-10)": 0.209, "(11-20)": 0.209, "(10-11)": 0.217}}, "PBEsol": {"rho_lambda_1e-16_ohm_m2": {"along a": 38.0, "along c": 28.2, "mean": 34.0}, "mean_speed_1e5_m_s": 2.13, "ballistic_conductance_1e15_S_m2": {"(0001)": 0.249, "(10-10)": 0.208, "(11-20)": 0.207, "(10-11)": 0.216}}, "LAK": {"rho_lambda_1e-16_ohm_m2": {"along a": 37.1, "along c": 28.6, "mean": 33.8}, "mean_speed_1e5_m_s": 2.13, "ballistic_conductance_1e15_S_m2": {"(0001)": 0.248, "(10-10)": 0.211, "(11-20)": 0.211, "(10-11)": 0.218}}, "HSE06": {"rho_lambda_1e-16_ohm_m2": {"along a": 37.3, "along c": 35.4, "mean": 36.7}, "mean_speed_1e5_m_s": 2.57, "ballistic_conductance_1e15_S_m2": {"(0001)": 0.216, "(10-10)": 0.204, "(11-20)": 0.206, "(10-11)": 0.197}}, "r²SCAN with spin–orbit coupling": {"rho_lambda_1e-16_ohm_m2": {"along a": 40.1, "along c": 30.4, "mean": 36.2}, "mean_speed_1e5_m_s": 2.07, "ballistic_conductance_1e15_S_m2": {"(0001)": 0.233, "(10-10)": 0.196, "(11-20)": 0.196, "(10-11)": 0.204}}}, "at_0_K": {"Hall_coefficient_1e-10_m3_C": {"r²SCAN": {"equal_mean_free_paths": {"field along a": -3.54, "field along c": -7.5, "mean": -4.86}, "equal_relaxation_times": {"field along a": -2.34, "field along c": -1.64, "mean": -2.1}}}, "largest_change_of_a_component_with_finer_meshes_and_sheets_in_r²SCAN": {"equal_mean_free_paths": {"1e-10_m3_C": 0.035, "percent_of_the_largest_component": 0.5}, "equal_relaxation_times": {"1e-10_m3_C": 0.014, "percent_of_the_largest_component": 0.6}}}, "copper_calculated_likewise": {"Hall_coefficient_at_295_K_1e-10_m3_C": {"with_the_phonons'_scattering": {"r²SCAN": -0.399, "PBEsol": -0.389, "RPBE": -0.477}, "equal_mean_free_paths": {"r²SCAN": -0.357, "PBEsol": -0.358, "LAK": -0.35, "HSE06": -0.375}, "equal_relaxation_times": {"r²SCAN": -0.452, "PBEsol": -0.453, "LAK": -0.444, "HSE06": -0.472}}, "transverse_magnetoresistance_at_100_T_nm_percent": {"r²SCAN": 0.027, "PBEsol": 0.027, "LAK": 0.027, "HSE06": 0.028}}, "structure_in_r²SCAN": {"conventional_cell": {"lengths_A": [9.3804, 9.3804, 10.8203], "angles_deg": [90.0, 90.0, 120.0]}, "primitive_vectors_A": [[4.6902, 2.7079, 3.6068], [-4.6902, 2.7079, 3.6068], [0.0, -5.4158, 3.6068]], "fractional_sites": [["Ag", 0.0, 0.0, 0.0], ["Mo", 0.4067, 0.5522, 0.2208], ["Mo", 0.2208, 0.4067, 0.5522], ["Mo", 0.5522, 0.2208, 0.4067], ["Mo", 0.5933, 0.4478, 0.7792], ["Mo", 0.7792, 0.5933, 0.4478], ["Mo", 0.4478, 0.7792, 0.5933], ["S", 0.2224, 0.2224, 0.2224], ["S", 0.7776, 0.7776, 0.7776], ["S", 0.2709, 0.6147, 0.8695], ["S", 0.8695, 0.2709, 0.6147], ["S", 0.6147, 0.8695, 0.2709], ["S", 0.7291, 0.3853, 0.1305], ["S", 0.1305, 0.7291, 0.3853], ["S", 0.3853, 0.1305, 0.7291]]}, "notes_on_the_results": {"doubts": ["In HSE06 the program warned of a possible lower state, with a gap or unpaired spins, though true metals can get that warning too. None was searched for.", "In r²SCAN its bands' parts of the mean Hall coefficient for equal paths nearly cancel, so unequal scattering could change even its sign."]}, "run_times": ["r²SCAN relaxation of the crystal, with a search for lower electronic states, in our DFT code (15 atoms): 145 s on 32 vCPUs (AMD EPYC).", "r²SCAN Fermi sheets at 295 K, with their orbits in a magnetic field, in our DFT code (15 atoms): 324 s on 16 vCPUs (Intel Xeon).", "r²SCAN Fermi sheets at 0 K, with their orbits in a magnetic field, in our DFT code, 2 runs (15 atoms): 42 to 181 s each on 16 vCPUs (Intel Xeon).", "PBEsol Fermi sheets at 295 K, with their orbits in a magnetic field, in our DFT code (15 atoms): 318 s on 16 vCPUs (Intel Xeon).", "LAK Fermi sheets at 295 K, with their orbits in a magnetic field, in our DFT code (15 atoms): 138 s on 16 vCPUs (AMD EPYC).", "HSE06 Fermi sheets at 295 K, with their orbits in a magnetic field, in our DFT code (15 atoms): 291 s on 16 vCPUs (Intel Xeon).", "r²SCAN with spin–orbit coupling Fermi sheets at 295 K, with their orbits in a magnetic field, in our DFT code (15 atoms): 282 s on 16 vCPUs (AMD EPYC).", "r²SCAN Fermi sheets at 295 K, for the sum over their triangles, in our DFT code, 2 runs (15 atoms): 239 to 588 s each on 16 vCPUs (Intel Xeon).", "PBEsol Fermi sheets at 295 K, for the sum over their triangles, in our DFT code, 2 runs (15 atoms): 106 to 513 s each on 16 vCPUs (AMD EPYC, Intel Xeon).", "LAK Fermi sheets at 295 K, for the sum over their triangles, in our DFT code, 2 runs (15 atoms): 299 to 515 s each on 16 vCPUs (AMD EPYC, Intel Xeon).", "HSE06 Fermi sheets at 295 K, for the sum over their triangles, in our DFT code (15 atoms): 360 s on 16 vCPUs (AMD EPYC).", "r²SCAN with spin–orbit coupling Fermi sheets at 295 K, for the sum over their triangles, in our DFT code, 2 runs (15 atoms): 935 to 1,962 s each on 16 vCPUs (Intel Xeon)."]}